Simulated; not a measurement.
{"formula": "CuAlSeS", "space_group": "I2_12_12_1", "property": "vacancy", "of": {"defect": "S vacancy", "charge": 0}, "method": {"name": "r²SCAN supercell, relaxed in a fixed cell", "program": "dft", "known_error": "In 25 pure metals the vacancy's energy was 0.3 eV from the measured one on average and up to 1.1 eV off, and five vacancies other than O's in compounds with a gap were 0.2 to 1.1 eV too low; no alloy or metallic compound was checked, and of magnetic compounds only two oxides, whose O vacancies were 0.3 and 0.9 eV too high."}, "notes": ["It is in a supercell of 64 atoms that repeats every 10.9 Å.", "In the compound the chemical potential of S is at most its element's, and wherever it is lower, the vacancy costs less by as much.", "Only the neutral defect was calculated, though in a crystal with a gap a charged one may cost less.", "The remaining notes are on the crystal's structure and ground state.", "r²SCAN puts Cu's and Ag's filled d levels too high, so such a compound's gap is typically 0.6 to 1.1 eV too narrow, and can close."], "structure": {"cell": {"a": 5.447, "b": 5.436, "c": 10.765}, "sites": [["Cu", "4c", 0, 0.25, 0.1395], ["Al", "4c", 0, 0.25, 0.6297], ["Se", "4b", 0.25, 0.4978, 0], ["S", "4a", 0.2614, 0, 0.25]], "relaxed_in": "r²SCAN", "starting_structure": "a calculated one from the Materials Project"}, "values": {"formation_energy_with_its_atom_put_in_its_element_eV": 3.65, "the_same_with_no_atom_moved_eV": 4.72, "element_as": "orthorhombic S₈ (space group Fddd)", "change_of_net_moment_muB": 0.0}, "ground_state": {"method": "r²SCAN", "program": "dft", "energy_above_hull_meV_per_atom": 9, "magnetic_order": "none"}, "notes_on_the_results": {"notes": ["Relaxing moves the nearest atoms: 2 Al by 0.27 Å inwards; 2 Cu by 0.91 Å inwards. The distances that shorten by 0.4 Å or more, to under 3.6 Å, are 1 Cu–Cu from 3.61 to 2.41 Å, 2 Al–Cu from 3.85 to 2.70 Å and 2 Al–Cu from 3.69 to 2.76 Å.", "The crystal's gap in r²SCAN is 1.82 eV, and the vacancy leaves 2.0 empty states in it, about 1.1 eV above the valence band. Its filled levels lie in the valence band or near it, so any electrons that it frees lie that low, which doesn't rule out a deep donor.", "A learned potential (PET-OMat) gave DFT its first guess. It also pushed the atoms around this vacancy to look for other minima, and the lowest that it reached in that way led DFT to the form that counts. Such a search can miss a still lower one. Also relaxed: the same site from its first guess, 0.28 eV higher (its largest move is Cu's 0.62 Å and its shortest new contact is Al–Al at 2.83 Å)."]}, "run_times": {"this_property": ["The learned potential PET-OMat, relaxations of a supercell with a vacancy (63 atoms, 1 defect position): 37 s on 16 vCPUs (AMD EPYC).", "r²SCAN relaxation in a fixed cell, 4 runs (4 k-points): from 20 s (63 atoms, 5 steps) to 54 s (63 atoms, 7 steps) on 16 vCPUs, summing to 2.3 min.", "r²SCAN single point, 7 runs (63 atoms): from 23 s (4 k-points, spin-polarised) to 53 s (3×3×3 k-mesh) on 16 vCPUs (AMD EPYC), summing to 3.4 min.", "r²SCAN single point (63 atoms, 4 k-points): 36 s on 4 vCPUs (AMD EPYC).", "r²SCAN single point, 2 runs (8 atoms): 8 s (32 k-points) and 34 s (216 k-points) on 4 vCPUs (AMD EPYC).", "Together these used 1.8 vCPU-hours.", "Its runs, timed or not, include those on the perfect crystal, but not any shared ones behind its element's energy."]}}